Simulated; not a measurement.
{"formula": "CsYCo2Br8", "space_group": "C2/m", "property": "Bader charges", "method": {"name": "r²SCAN+U+rVV10 (U = 2.3 eV on Co), with Bader's analysis of the density", "program": "our DFT code", "known_error": "In our tests on over 100 crystals, our DFT code's and VASP's mean charges of an element differed by 0.01 e in the median, and by about 0.3 e at most, in perchlorates, where our DFT code's match a calculation with all the electrons."}, "notes": ["A Bader charge is not an oxidation state: in a salt it's usually smaller, and in an alloy it also counts how the atoms share the space.", "Our own script averages the atoms' charges, and gives any maximum of the density on a bond between two like atoms of a non-metal or metalloid to those atoms.", "The remaining notes are on the crystal's structure and ground state.", "In our tests on five chlorides and bromides, the gap in r²SCAN with a U was up to 1.5 eV too narrow.", "r²SCAN+U+rVV10 can choose the wrong magnetic order, or give one to a crystal that really has none."], "structure": {"cell": {"a": 10.993, "b": 7.597, "c": 10.036, "beta": 101.59}, "sites": [["Cs", "2a", 0, 0, 0], ["Y", "2c", 0, 0, 0.5], ["Co", "4i", 0.397, 0, 0.7105], ["Br", "4i", 0.2509, 0, 0.4929], ["Br", "4i", 0.3227, 0, 0.9143], ["Br", "8j", 0.041, 0.2535, 0.7072]], "relaxed_in": "r²SCAN+U+rVV10 (U = 2.3 eV on Co)", "starting_structure": "a calculated one from the Alexandria database"}, "values": {"mean_charges_e": {"Cs": 0.88, "Y": 2.1, "Co": 1.1, "Br": -0.65}, "mean_basin_volumes_Å3": {"Cs": 40.4, "Y": 14.8, "Co": 14.1, "Br": 38.9}}, "ground_state": {"method": "r²SCAN+U+rVV10", "program": "our DFT code", "energy_above_hull_meV_per_atom": 78, "magnetic_order": "antiferromagnetic"}, "notes_on_the_results": {"notes": ["The basins leave out 4% of the cell, where the density is under 0.001 electrons per bohr³."]}, "run_times": {"this_property": ["Our DFT code, r²SCAN+U+rVV10 single point with Bader charges (12 atoms, 96 k-points, spin-polarised): 69 s on 16 vCPUs (Intel Xeon)."]}}